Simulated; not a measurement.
{"formula": "K2Sn(OH)6", "space_group": "R-3", "property": "band gap under pressure", "method": {"name": "r²SCAN, from cells of slightly less and more volume with the shape and atoms relaxed, at 0 K", "program": "dft", "known_error": "In our tests of r²SCAN on nine mostly stiff crystals without moments, the gap's dE/d ln V was on average 1.0 eV from the measured one and its dE/dP 7 meV per GPa, though a soft crystal's error per GPa can be many times that."}, "notes": ["The slopes leave out spin–orbit coupling, which can change them.", "The remaining notes are on the crystal's structure and ground state.", "The gap in r²SCAN is typically 20 to 30% too narrow, by our tests."], "values": {"gap_slope_with_pressure_meV_per_GPa": 74.7, "gap_slope_with_log_volume_eV": -2.84, "least_direct_gap_slope_with_log_volume_eV": -2.84, "hydrostatic_bulk_modulus_GPa": 38.1}, "structure": {"cell": {"a": 6.553, "c": 12.604}, "sites": [["K", "6c", 0, 0, 0.2884], ["Sn", "3a", 0, 0, 0], ["O", "18f", 0.04, 0.4611, 0.7598], ["H", "18f", 0.0043, 0.562, 0.8038]], "relaxed_in": "r²SCAN", "starting_structure": "a measured one from the Crystallography Open Database"}, "ground_state": {"method": "r²SCAN", "program": "dft", "energy_above_hull_meV_per_atom": 0, "band_gap_eV": 4.61, "band_gap_with_spin_orbit_eV": 4.61, "magnetic_order": "none"}, "notes_on_the_results": {"notes": ["With 2% less and more volume (steps of 0.02 in ln V), and the shape and atoms relaxed, the pressure changes by +0.82 and −0.71 GPa, which is a bulk modulus of 38.1 GPa. Each 1% of volume changes a by 0.42% and c by 0.15%.", "The r²SCAN gap changes by +59 meV when squeezed and by −55 meV when stretched, so dE/d ln V is −2.84 eV and dE/dP is 74.7 meV per GPa.", "The gap stays direct, so the least direct gap has nearly the same slope."]}, "run_times": {"this_property": ["r²SCAN relaxation in a fixed cell, 5 runs (15 atoms, 7×7×7 k-mesh): from 8 s (1 step) to 21 s (6 steps) on 16 vCPUs (AMD EPYC), summing to 59 s.", "r²SCAN single point with band energies, 3 runs (15 atoms, 4×4×4 k-mesh, bands at 43 k-points): 8 to 9 s each on 4 vCPUs (AMD EPYC), summing to 25 s.", "Together these used 17 vCPU-minutes."]}}